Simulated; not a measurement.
{"formula": "Ca3Al2Si3O12", "space_group": "Ia-3d", "property": "point defect", "of": {"defect": "Al vacancy"}, "method": {"name": "HSE06 supercell at one k-point, with the atoms held where r²SCAN left them after a search in PBEsol, and corrected for its size", "program": "VASP 6.6.1, with our DFT code for the band gap and the permittivities, and pydefect 0.10.1 for the correction", "known_error": "This sort of defect wasn't checked systematically, but donors' levels deeper than 0.1 eV were 0.3 eV from measured ones on average, and anion vacancies' 0.5 eV; it binds localised holes less deeply than our study in r²SCAN, by up to 2 eV in the widest gaps."}, "notes": ["At a charge of −1 or above, the vacancy's holes can bond the anions around it in many ways. So further starting structures brought those anions together, or moved one towards the empty site. The most promising new structures, if any, were also relaxed in r²SCAN, and count where it finds them clearly lower. A still lower one isn't ruled out.", "Only the nearest neighbours are listed, so longer bonds may be left out.", "The remaining notes are on the crystal's structure and ground state.", "The gap in r²SCAN is typically 20 to 30% too narrow, by our tests."], "caution": "Some of these results are doubtful; see the notes after them.", "structure": {"cell": {"a": 11.846}, "sites": [["Ca", "24c", 0.125, 0, 0.25], ["Al", "16a", 0, 0, 0], ["Si", "24d", 0.375, 0, 0.25], ["O", "96h", 0.0383, 0.0451, 0.6512]], "relaxed_in": "r²SCAN", "starting_structure": "a measured one from the Crystallography Open Database"}, "values": {"host_band_gap_eV": 7.07, "stable_charges": null, "transition_levels": [{"charges": "+1/-1", "above_valence_band_eV": null, "below_conduction_band_eV": null}, {"charges": "-1/-3", "above_valence_band_eV": 2.29, "below_conduction_band_eV": 4.77}]}, "ground_state": {"method": "r²SCAN", "program": "our DFT code", "energy_above_hull_meV_per_atom": 0, "magnetic_order": "none"}, "notes_on_the_results": {"notes": ["Charges from +3 to −3 were calculated, in a supercell of 80 atoms whose images lie 10.3 Å apart. There, at one mean-value k-point, away from Γ, VASP relaxed 49 defect structures with PBEsol, and then, with r²SCAN, the best at each charge that the defect held. A relaxation stops, often at its first step in the second functional, once it is predicted to gain under 4 meV more in the first or 8 meV in the second, and that gain is counted. One that runs out of steps may have up to 50 meV left. The size correction (after Kumagai and Oba) uses a static permittivity of 8.6.", "VASP then ran HSE06 on three of the defect's structures and on the perfect cell, with the atoms held. Those are the states that were stable in r²SCAN or might become so. The valence-band top is the perfect cell's highest level, moved by r²SCAN's step from its k-point to the true top, and the gap of 7.1 eV is HSE06's by our DFT code.", "A hybrid can put a charge's structures and spins in another order than r²SCAN does, and tends to favour bonds between anions. So any other one that r²SCAN had relaxed was to be repeated too, if by r²SCAN's differences of energy it would come within 0.2 eV of being stable in HSE06, within 0.5 eV at a charge that HSE06 hadn't yet run, or within 0.8 eV where it has more such bonds than r²SCAN's choice. That added five runs, at a charge of +1 and −1. By those, the charges of +1 and −1 come out stable too. Five further states at a charge of +3, +2 and 0 were left out, since r²SCAN holds their carriers only loosely. One of them is probably stable all the same.", "The level (+1/−1) isn't settled: at a charge of 0, its hole might trap itself in so polar a crystal, and no distortion that would trap it was calculated. The charge of +1 may not be stable at all, since the state at a charge of 0 may lie lower. (−1/−3) lies 2.29 eV above the valence-band top and 4.77 eV below the conduction-band bottom. It takes more than one electron at once, but there the charge −2 lies 0.07 eV higher, so near that a negative U isn't shown.", "At a charge of −3, its 6 nearest O (at first 1.92 Å away) move about 0.25 Å outwards. At a charge of −1, its 6 nearest O (at first 1.92 Å away) move by up to 0.3 Å outwards and 0.2 Å inwards, and two O have formed a bond of 1.48 Å. At a charge of +1, one O atom nearby moves 1.6 Å, and then has 2 O at 1.43 to 1.52 Å.", "At a charge of +1, HSE06 leaves a force of 1.4 eV/Å, net of any in the perfect cell, on an atom, so that state might gain up to some tenths of an eV by relaxing. With self-interaction taken out, the study in r²SCAN traps a hole 3.02 eV from the valence-band top, at a charge of −2. Methods can differ by half an eV or more on such a carrier, even on one structure.", "The study in r²SCAN has these doubts, which the hybrid hasn't tested. With the Fermi level at the valence-band top, Si on Al's site and a distant vacancy of Si together cost 9.4 eV less, so there this vacancy may turn into such a pair.", "HSE06 often makes so wide a gap too narrow, by a few tenths of an eV or, in the widest, by over 2 eV, so levels may lie further from one edge or both than is given, and one just inside the true gap may be missed.", "Separate calculations, on this crystal or similar ones, suggest that, at a charge of 0, the vacancy may have a lower structure than this search found, in which an atom of another element has left its own site for the empty one. So the values that this is estimated to change most aren't given, and others may be off by some tenths of an eV. The other values and notes are for the structures that were found, which may persist behind a barrier that wasn't calculated."]}, "run_times": {"this_property": ["Our DFT code, r²SCAN single point (80 atoms, 3×3×3 k-mesh): 8 s on 16 vCPUs (AMD EPYC).", "Our DFT code, HSE06 single point (80 atoms, 2×2×2 k-mesh): 2.9 min on 16 vCPUs (AMD EPYC).", "Our DFT code, r²SCAN single point with band energies (80 atoms, 3×3×3 k-mesh, bands at 4 k-points): 12 s on 16 vCPUs (AMD EPYC).", "Our DFT code, r²SCAN DFPT Γ-point phonons, permittivity and Born charges with their ground state (80 atoms, 3×3×3 k-mesh, further k-points of its own for the field's response): 9.0 min on 16 vCPUs (Intel Xeon).", "pydefect, finite-size charge corrections, 68 runs: 2 to 4 s each on 4 vCPUs, summing to 2.8 min.", "Its runs, timed or not, include those on the perfect crystal, and the semilocal search for the defect's structures."]}}